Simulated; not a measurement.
{"formula": "Cu2MnSnSe3S", "space_group": "Cm", "property": "refractive index and optical absorption", "method": {"name": "r²SCAN by independent particles, moved to HSE06's gap, without excitons, local fields, phonons or spin–orbit coupling", "program": "dft", "known_error": "We have no test on magnets, and in our tests on 54 other crystals with direct gaps over 1.2 eV, it missed the refractive index measured below the gap by 3% on average."}, "notes": ["HSE06 can hold up moments and open a false gap in a compound that is really a metal, as many with one d electron or a mixed valence are.", "The onsets share the error of HSE06's gap. In our tests on 44 magnetic insulators of 3d metals, HSE06 missed the measured gap, mostly an edge of absorption, by 0.7 eV on average, and was usually too wide.", "The remaining notes are on the crystal's structure and ground state.", "r²SCAN can choose the wrong magnetic order, or give one to a crystal that really has none."], "caution": "Some of these results are doubtful; see the notes after them.", "values": {"refractive_index_at_long_wavelengths": 3.02, "electronic_permittivity": 9.15, "refractive_index_at_589_nm": 3.19, "refractive_index_at_589_nm_by_polarisation": {"at 21° from a": 3.01, "at 10° from b": 3.09, "at 54° from c": 3.46}, "birefringence_at_long_wavelengths": 0.174, "birefringence_at_589_nm": 0.456, "abbe_number": null, "onset_of_direct_absorption_at_1_per_μm_eV": 1.0, "onset_above_band_gap_eV": 0.03, "onset_of_direct_absorption_at_10_per_μm_eV": 1.77, "direct_absorption_at_589_nm_per_μm": 19, "efficiency_of_an_ideal_solar_cell_0.5_μm_thick_by_direct_absorption_percent": 30.3}, "structure": {"cell": {"a": 8.043, "b": 8.057, "c": 6.906, "beta": 125.44}, "sites": [["Cu", "4b", 0, 0.2359, 0], ["Mn", "2a", 0.4776, 0, 0.4737], ["Sn", "2a", 0.9967, 0, 0.4867], ["Se", "2a", 0.604, 0, 0.211], ["Se", "4b", 0.1295, 0.2557, 0.7594], ["S", "2a", 0.1092, 0, 0.2205]], "relaxed_in": "r²SCAN", "starting_structure": "a calculated one from the Open Quantum Materials Database"}, "ground_state": {"method": "r²SCAN", "program": "dft", "energy_above_hull_meV_per_atom": 30, "magnetic_order": "antiferromagnetic"}, "notes_on_the_results": {"notes": ["Every transition is moved up by 0.71 eV, which makes the least direct gap 0.97 eV, as in HSE06. That is also its band gap.", "The transition across r²SCAN's least direct gap is weak: its Kane energy 2|p|²/m is 0.99 eV, as a mean over polarisations. The first transition at that point whose mean Kane energy is 1 eV or more lies 0.06 eV higher.", "The polarisations' onsets lie close together: their spread, from where one reaches 1 per μm to where all do, is 0.07 eV.", "Up to 8 eV, the mean ε₂, smoothed, has peaks of 5.4 at 2.2 eV, 7.7 at 3.2 eV and 7.5 at 5.0 eV.", "Light of 589 nm lies above the direct gap, so the index there is the real part of a complex one, which we haven't tested and which can change fast with the wavelength. The mean index doesn't rise from 656 nm to 486, where it is 3.24 and 2.90, so it has no Abbe number.", "Sunlight (AM1.5G) offers 49.7 mA/cm² above the band gap of 0.97 eV, of which a film 500 nm thick on a mirror, with no reflection at its front, absorbs 48.1. With only the radiative loss of a perfect absorber with that gap, a film's efficiency would be 30.3%. That is as uncertain as the absorption near the edge.", "The shift exceeds the gap that it corrects, so the strength of the absorption near the edge is uncertain. Where that absorption is strong, the index is uncertain too, even at long wavelengths. In a magnet one shift for all transitions is crude, and those within an ion's own shell, which colour many such crystals, are missing.", "The remaining notes are on the crystal's structure and ground state.", "Calculated moments can open a gap as narrow as this crystal's in one that is really a metal, as r²SCAN's do in TaSe₂, though a real gap may also be wider."]}, "run_times": {"this_property": ["HSE06 single point with band energies, 2 runs (16 atoms, 24 k-points, spin-polarised): 2.6 min (bands at 4 k-points) and 2.7 min (bands at 7 k-points) on 16 vCPUs (AMD EPYC).", "PBEsol+U single point, 2 runs (16 atoms, 12 k-points, spin-polarised): 15 to 22 s each on 4 vCPUs (AMD EPYC).", "PBEsol+U search for the lowest filling of the orbitals (16 atoms, 12 k-points, spin-polarised, light settings): 31 s on 4 vCPUs (AMD EPYC).", "HSE06 single point with band energies (16 atoms, 24 k-points, bands at 4 k-points, spin-polarised): 11 min on 16 vCPUs (AMD EPYC).", "r²SCAN single point with independent-particle optics, 2 runs (16 atoms, 252 k-points, spin-polarised): 6.3 min (1 k-point for the optics, 31 empty bands) and 2.8 h (78 empty bands) on 16 vCPUs (AMD EPYC).", "Together these used 50 vCPU-hours."]}}